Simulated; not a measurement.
{"formula": "Ca2InRhO6", "space_group": "P2_1/c", "property": "phonon spectrum", "method": {"name": "harmonic phonons by finite displacements in r²SCAN", "program": "The DFT code for the forces and phonopy 4.13 for the interpolation, with our own scripts for the force constants and sums", "known_error": "In our tests of r²SCAN on magnetic insulators, mostly with a U, the highest optical frequency at Γ, without any longitudinal shift, was typically 1% from the measured one and at worst 35% (17 crystals), and the entropy, which lacks the spins' part, up to 22% too low (4)."}, "notes": ["The force constants are from frozen waves at 8 distinct wavevectors, on a superlattice that is at least 10 Å across.", "Its magnetic state has less symmetry than its space group, as has any distortion that comes with it, which can split modes, and where it makes two kinds of one named point, the softer is listed.", "The sums over the modes are given whether or not the crystal survives to each temperature, and leave out anharmonicity, thermal expansion and the spins' part.", "An instability between the calculated wavevectors could be missed, as could a weak one to a uniform strain.", "The Debye temperature is that of a Debye spectrum with the same mean frequency, and can lie far from the usual one, which rests on the sound waves.", "The dispersion's lines are in the reciprocal axes of the conventional cell, and run from Γ up to the wave that doubles the primitive cell. A point with * is interpolated, which is least sure for the lowest branches, and can make a real mode imaginary. The moments make some equivalent directions unlike. Each line is only one of those, and its indices don't say which. Without the LO–TO splitting, its longitudinal modes may be too low at ζ = 0, and any interpolated point is less sure.", "Wavevectors q are in the reciprocal axes of the conventional cell.", "The remaining notes are on the crystal's structure and ground state.", "r²SCAN can choose the wrong magnetic order, or give one to a crystal that really has none."], "caution": "Some of these results are doubtful; see the notes after them.", "values": {"has_imaginary_modes": false, "highest_frequency_cm-1": 700, "optical_frequencies_at_gamma_cm-1": [102, 111, 119, 146, 146, 151, 155, 157, 165, 168, 181, 192, 193, 195, 204, 206, 211, 220, 224, 225, 247, 253, 260, 266, 269, 291, 294, 296, 300, 315, 329, 355, 363, 366, 368, 382, 405, 417, 424, 427, 428, 433, 434, 443, 453, 462, 493, 519, 540, 546, 566, 575, 575, 595, 598, 660, 694], "frequencies_at_zone_boundary_cm-1": {"q = (0, 0, 1/2)": [66, 67, 74, 75, 124, 124, 133, 134, 157, 157, 171, 171, 174, 174, 185, 185, 194, 195, 201, 202, 214, 215, 235, 235, 263, 263, 268, 269, 294, 295, 297, 299, 327, 328, 355, 356, 370, 373, 395, 395, 420, 423, 426, 427, 437, 437, 443, 445, 483, 489, 508, 515, 544, 546, 585, 588, 594, 597, 688, 688], "q = (1/2, 0, 0)": [77, 86, 102, 104, 112, 118, 126, 130, 136, 140, 152, 154, 174, 179, 186, 193, 197, 202, 216, 220, 220, 224, 235, 244, 258, 261, 263, 266, 275, 305, 312, 317, 321, 330, 354, 358, 369, 373, 389, 402, 406, 409, 418, 426, 440, 448, 450, 454, 503, 504, 512, 518, 526, 527, 571, 578, 621, 625, 694, 700], "q = (1/2, 0, 1/2)": [86, 86, 101, 101, 116, 116, 128, 129, 134, 137, 143, 143, 168, 168, 193, 193, 201, 201, 220, 220, 226, 227, 239, 240, 259, 260, 264, 264, 286, 287, 310, 312, 331, 331, 356, 357, 369, 369, 391, 392, 407, 409, 417, 418, 454, 454, 458, 461, 492, 500, 512, 515, 548, 555, 569, 571, 608, 614, 690, 691], "q = (0, 1/2, 0)": [89, 89, 100, 101, 121, 121, 130, 131, 142, 143, 159, 159, 167, 168, 181, 182, 196, 196, 209, 209, 219, 220, 236, 236, 263, 264, 268, 269, 278, 278, 313, 314, 335, 337, 344, 344, 387, 389, 406, 406, 415, 415, 420, 421, 439, 439, 455, 457, 501, 510, 516, 518, 553, 555, 564, 566, 604, 609, 686, 686], "q = (1/2, 1/2, 0)": [90, 90, 104, 105, 118, 119, 125, 125, 136, 137, 145, 145, 154, 155, 175, 175, 192, 192, 223, 224, 224, 224, 234, 235, 260, 261, 262, 263, 301, 302, 321, 322, 341, 344, 352, 353, 376, 376, 397, 397, 404, 405, 425, 427, 448, 449, 452, 455, 488, 493, 537, 546, 559, 562, 594, 596, 602, 603, 660, 663], "q = (0, 1/2, 1/2)": [91, 91, 103, 104, 113, 113, 125, 125, 127, 128, 159, 159, 174, 177, 193, 196, 209, 211, 221, 222, 223, 225, 232, 234, 238, 239, 268, 270, 279, 280, 318, 320, 338, 339, 356, 358, 370, 371, 404, 405, 417, 418, 420, 421, 438, 441, 452, 452, 493, 494, 522, 523, 534, 537, 569, 573, 616, 620, 694, 695], "q = (1/2, 1/2, 1/2)": [91, 91, 94, 95, 125, 125, 131, 133, 138, 139, 150, 150, 153, 154, 187, 188, 189, 190, 210, 212, 213, 214, 230, 231, 244, 245, 275, 276, 304, 305, 311, 314, 342, 344, 357, 359, 378, 379, 397, 399, 404, 405, 429, 430, 452, 454, 455, 456, 502, 506, 549, 550, 559, 569, 570, 570, 605, 608, 652, 656]}, "dispersion_cm-1": {"(ζ, 0, 0)": {"ζ = 0": [0, 0, 0, 102, 111, 119, 146, 146, 151, 155, 157, 165, 167, 181, 192, 193, 195, 204, 206, 211, 220, 224, 225, 247, 253, 260, 266, 269, 291, 294, 296, 300, 315, 329, 355, 363, 366, 368, 382, 405, 417, 424, 427, 428, 433, 434, 443, 453, 462, 493, 519, 540, 546, 567, 575, 575, 595, 598, 660, 694], "ζ = 1/4*": [65, 69, 88, 106, 109, 111, 133, 135, 141, 145, 154, 159, 168, 176, 183, 188, 191, 206, 218, 221, 226, 227, 232, 243, 255, 260, 261, 271, 279, 293, 301, 315, 323, 325, 359, 361, 367, 368, 387, 398, 413, 416, 417, 425, 433, 447, 451, 459, 485, 491, 506, 532, 544, 549, 576, 577, 600, 612, 684, 694], "ζ = 1/2": [77, 86, 102, 104, 112, 118, 126, 130, 136, 140, 152, 154, 174, 179, 186, 193, 197, 202, 216, 220, 220, 224, 235, 244, 258, 261, 263, 266, 275, 305, 312, 317, 321, 330, 354, 358, 369, 373, 389, 402, 406, 409, 418, 426, 440, 448, 450, 454, 503, 504, 512, 518, 526, 527, 571, 578, 621, 625, 694, 700]}, "(0, ζ, 0)": {"ζ = 0": [0, 0, 0, 102, 111, 119, 146, 146, 151, 155, 157, 165, 167, 181, 192, 193, 195, 204, 206, 211, 220, 224, 225, 247, 253, 260, 266, 269, 291, 294, 296, 300, 315, 329, 355, 363, 366, 368, 382, 405, 417, 424, 427, 428, 433, 434, 443, 453, 462, 493, 519, 540, 546, 567, 575, 575, 595, 598, 660, 694], "ζ = 1/4*": [51, 55, 97, 109, 111, 117, 130, 136, 148, 153, 154, 164, 167, 180, 184, 186, 189, 199, 205, 216, 219, 221, 239, 245, 253, 254, 266, 278, 285, 288, 303, 313, 318, 330, 346, 358, 377, 382, 392, 403, 418, 420, 423, 426, 428, 441, 450, 453, 480, 499, 514, 541, 554, 561, 567, 576, 591, 603, 672, 694], "ζ = 1/2": [89, 89, 100, 101, 121, 121, 130, 131, 142, 143, 159, 159, 167, 168, 181, 182, 196, 196, 209, 209, 219, 220, 236, 236, 263, 264, 268, 269, 278, 278, 313, 314, 335, 337, 344, 344, 387, 389, 406, 406, 415, 415, 420, 421, 439, 439, 455, 457, 501, 510, 516, 518, 553, 555, 564, 566, 604, 609, 686, 686]}, "(0, 0, ζ)": {"ζ = 0": [0, 0, 0, 102, 111, 119, 146, 146, 151, 155, 157, 165, 167, 181, 192, 193, 195, 204, 206, 211, 220, 224, 225, 247, 253, 260, 266, 269, 291, 294, 296, 300, 315, 329, 355, 363, 366, 368, 382, 405, 417, 424, 427, 428, 433, 434, 443, 453, 462, 493, 519, 540, 546, 567, 575, 575, 595, 598, 660, 694], "ζ = 1/4*": [35, 39, 71, 92, 101, 118, 141, 149, 153, 159, 163, 168, 177, 178, 186, 187, 196, 197, 204, 207, 218, 219, 225, 248, 257, 261, 267, 270, 292, 293, 297, 300, 322, 328, 353, 361, 368, 372, 385, 403, 416, 423, 426, 431, 432, 437, 442, 451, 469, 492, 512, 536, 543, 552, 575, 589, 595, 597, 672, 694], "ζ = 1/2": [66, 67, 74, 75, 124, 124, 133, 134, 157, 157, 171, 171, 174, 174, 185, 185, 194, 195, 201, 202, 214, 215, 235, 235, 263, 263, 268, 269, 294, 295, 297, 299, 327, 328, 355, 356, 370, 373, 395, 395, 420, 423, 426, 427, 437, 437, 443, 445, 483, 489, 508, 515, 544, 546, 585, 588, 594, 597, 688, 688]}}, "density_of_states": {"bin_width_cm-1": 40, "percent_of_modes": [0, 1, 7, 11, 9, 10, 8, 6, 6, 6, 9, 6, 5, 5, 4, 3, 1, 2]}, "mean_frequency_cm-1": 323, "mean_frequency_by_element_cm-1": {"Ca": 206, "In": 172, "Rh": 264, "O": 397}, "debye_temperature_of_the_mean_frequency_K": 620, "widest_gap_cm-1": 27, "branch_groups": [{"branches": 58, "range_cm-1": [0, 625], "kinetic_energy_percent": {"O": 59, "Ca": 21, "In": 10, "Rh": 10}}, {"branches": 2, "range_cm-1": [652, 700], "kinetic_energy_percent": {"O": 93}}], "zero_point_energy_meV_per_atom": 60.1, "vibrational_free_energy_meV_per_atom": {"50 K": 60, "100 K": 59, "200 K": 49, "298 K": 32, "600 K": -58, "1000 K": -234}, "vibrational_entropy_J_per_K_mol_atoms": {"50 K": 1.0, "100 K": 4.6, "200 K": 13.1, "298 K": 20.4, "600 K": 35.8, "1000 K": 48.0}, "isochoric_heat_capacity_J_per_K_mol_atoms": {"50 K": 2.7, "100 K": 8.3, "200 K": 16.2, "298 K": 20.0, "600 K": 23.5, "1000 K": 24.4}, "isochoric_specific_heat_at_298_K_J_per_g_K": 0.507, "mean_on_site_force_constant_N_per_m": {"Ca": 117, "In": 249, "Rh": 554, "O": 170}, "rms_displacement_along_one_axis_at_298_K_Å": {"Ca": 0.085, "In": 0.065, "Rh": 0.055, "O": 0.085}, "rms_displacement_along_one_axis_at_0_K_Å": {"Ca": 0.049, "In": 0.033, "Rh": 0.03, "O": 0.058}, "rms_displacement_by_axis_at_298_K_Å": {"Ca": {"a": 0.085, "b": 0.079, "c": 0.088}, "In": {"a": 0.065, "b": 0.065, "c": 0.066}, "Rh": {"a": 0.055, "b": 0.054, "c": 0.055}, "O": {"a": 0.084, "b": 0.084, "c": 0.087}}}, "structure": {"cell": {"a": 5.442, "b": 5.697, "c": 9.481, "beta": 124.3}, "sites": [["Ca", "4e", 0.2639, 0.0602, 0.7498], ["In", "2a", 0, 0, 0], ["Rh", "2d", 0.5, 0, 0.5], ["O", "4e", 0.1531, 0.045, 0.2602], ["O", "4e", 0.2625, 0.6842, 0.0491], ["O", "4e", 0.3771, 0.2102, 0.0616]], "relaxed_in": "r²SCAN", "starting_structure": "a calculated one from the Alexandria database"}, "ground_state": {"method": "r²SCAN", "program": "dft", "energy_above_hull_meV_per_atom": 45, "magnetic_order": "antiferromagnetic"}, "notes_on_the_results": {"notes": ["With so small a gap the electrons are smeared by 0.15 eV, as a metal's are, which can put some of them across it.", "The band gap in r²SCAN is too small for Born charges, so the LO–TO splitting is left out near Γ, and the top of each band of modes may be too low. So may the highest frequency, and any gap between the bands may be too wide or not be real.", "The zone's boundary is listed only where a wave doubles the cell. The softest mode there has 33% of its kinetic energy on In, 24% on O, 22% on Rh and 20% on Ca, and moves the atoms mostly along a.", "The forces are those of its calculated antiferromagnetic order at 0 K.", "The remaining notes are on the crystal's structure and ground state.", "Without a U, the gap in r²SCAN of a compound with moments on an open d shell can be several times too narrow.", "The ground state leaves out spin–orbit coupling, which is strong on Rh, and can change or remove the moments, and with them the order and any gap."]}, "run_times": {"this_property": ["r²SCAN single point, 289 runs (spin-polarised): from 41 s (40 atoms, 96 k-points) to 8.5 min (80 atoms, 48 k-points) on 16 vCPUs, summing to 13 h.", "phonopy, phonon spectrum and thermal properties from given force constants (20 atoms): 3 s on 4 vCPUs (AMD EPYC).", "phonopy, phonon density of states from given force constants (20 atoms): 3 s on 4 vCPUs (AMD EPYC).", "phonopy, phonon dispersion from given force constants (20 atoms): 2 s on 4 vCPUs (AMD EPYC).", "Together these used 203 vCPU-hours."]}}